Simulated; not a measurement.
{"formula": "Cu2Sb2S5", "space_group": "C2/m", "property": "optical response and colour of a metal", "method": {"name": "r²SCAN+rVV10", "program": "dft", "known_error": "In our tests on 21 metals, its reflectance near 633 nm missed the measured one by 4 percentage points in the median, but by 19 to 28 in copper, TiN and AuAl₂, and in an earlier test by 38 in VN."}, "notes": ["The spectrum is that of independent particles, without local fields or spin–orbit coupling. The free electrons' damping isn't calculated, but taken as 0.1 eV. The transitions between bands are smeared by 0.1 eV, and their lifetimes, which would smooth peaks and dips, are left out.", "A reflectance is a flat surface's at normal incidence, and the colour is that of its mirror reflection in daylight. They and ε are means over polarisations. The film is free-standing and has that mean ε, and the sunlight is AM1.5G. The sphere is far smaller than the wavelength, and a value for a range is a mean over photon energy. The dip is the lowest clear local minimum from 390 to 750 nm, and its place is only rough.", "r²SCAN+rVV10 puts the filled d bands of Cu too high, so any transitions from them begin too low, in a true metal by some tenths of an eV. Local fields would change ε most for light polarised perpendicular to its layers.", "The lowest plasmon is taken as the first energy at which ε₁ rises through zero with an ε₂ under 2, or under 5 if that zero is sharp. The strongest peak of energy loss can lie far higher. Over 8 eV ε₁ often grazes zero, so the plasmon can be many eV wide, and another zero could have counted. Its energy hasn't been tested against measurement."], "structure": {"cell": {"a": 16.804, "b": 3.809, "c": 6.151, "beta": 98.48}, "sites": [["Cu", "4i", 0.128, 0, 0.8935], ["Sb", "4i", 0.4271, 0, 0.6702], ["S", "2a", 0, 0, 0], ["S", "4i", 0.1512, 0, 0.5417], ["S", "4i", 0.3315, 0, 0.9372]], "relaxed_in": "r²SCAN+rVV10", "starting_structure": "a calculated one from the Alexandria database"}, "values": {"unscreened_plasma_energy_of_free_electrons_eV": 2.42, "least_unscreened_plasma_energy_over_polarisations_eV": 1.64, "polarisation_of_plasmon_and_onset": "in the direction in which the crystal conducts best", "lowest_plasmon_eV": 18.64, "interband_onset_eV": null, "reflectance_percent": {"450 nm": 36, "550 nm": 32, "633 nm": 30, "650 nm": 30}, "permittivity_at_633_nm": {"ε1": 7.7, "ε2": 5.1}, "dip_in_reflectance": {"wavelength_nm": 740, "reflectance_percent": 26}, "interband_ε2": {"0.5 eV": 20, "0.75 eV": 13, "1 eV": 8.3, "1.25 eV": 7.7, "1.5 eV": 5.9, "2 eV": 4.9, "3 eV": 10, "5 eV": 7.4}, "colour_CIELAB": {"L*": 63, "a*": 0, "b*": -6, "C*": 6}, "sunlight_absorbed_by_an_opaque_piece_percent": 65, "daylight_through_a_10_nm_film_percent": 51, "width_of_hyperbolic_range_eV": 0.0, "absorption_of_a_small_sphere_in_water_um2_per_um3": {"400 to 700 nm": 10, "700 to 1350 nm": 8.8}, "mean_interband_ε2_from_800_to_2500_nm": 10}, "ground_state": {"method": "r²SCAN+rVV10", "program": "dft", "energy_above_hull_meV_per_atom": 103, "magnetic_order": "none"}, "notes_on_the_results": {"notes": ["The free electrons' plasma energy is 2.42 eV (3.1 along b, 2.3 at 6° from c and 1.6 nearly perpendicular to the bc plane). The plasmon is given for light polarised in the direction in which the crystal conducts best. That polarisation's ε₁ first rises through zero at 1.13 eV, but with an ε₂ of 6.0 that is too damped to count as a plasmon. The lowest zero that is sharp, or has little loss, is the plasmon at 18.64 eV.", "Up to 8 eV, the mean ε₂ of the transitions between bands has a local peak of 11 at 3.4 eV. For light polarised in the direction in which the crystal conducts best, the ε₂ of the transitions between bands is already over 1 at 0.3 eV, the lowest energy that is looked at, so no onset is given. A clear window, in which it stays under 1 just above the plasmon, is looked for only where the plasmon lies under 5 eV.", "At 633 nm, depending on the polarisation, the reflectance runs from 28 to 31%, a contrast of 4 points by the unrounded values.", "Between 0.5 and 5 eV, a small sphere of it in water absorbs with its most prominent peak at 1.08 eV, where its cross-section for each volume is 11 μm² per μm³ and ε is −1.8 + 6.6i for the polarisation that absorbs most. By 5 eV that cross-section has risen further, to 46. The sphere's plasmon needs ε₁ near −3.5 and a small ε₂.", "From 6.25 eV to 8 eV, the highest that is looked at, ε₁ is negative for one polarisation and positive for another, and that is the widest of several such stretches. But to count as hyperbolic it has to be larger in size than ε₂ in both, and no such range is 0.05 eV wide. Within that stretch it comes nearest at 7.92 eV, where ε is −1.0 + 4.6i along b and 0.99 + 4.5i nearly perpendicular to the bc plane."]}, "run_times": {"this_property": ["r²SCAN+rVV10 single point with independent-particle optics (9 atoms, 360 k-points, 180-point k-mesh for the optics, 106 bands, k·p interpolation between the k-points): 23 s on 16 vCPUs (AMD EPYC)."]}}